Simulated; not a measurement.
{"formula": "IrSbS", "space_group": "Pbca", "property": "point defect", "of": {"defect": "interstitial H"}, "method": {"name": "HSE06 supercell at one k-point, with the atoms held where r²SCAN left them after a search in PBEsol, and corrected for its size", "program": "VASP 6.6.1, with our DFT code for the band gap and the permittivities, our DFT code for the step to the valence-band top, and pydefect 0.10.1 for the correction", "known_error": "Hydrogen's levels were 0.09 eV from measured ones on average in eight semiconductors. Any check of this hybrid's levels against measurement, here or in the notes, used r²SCAN's step from the supercell's highest filled level to the valence-band top. None was repeated with the hybrid's own step, which is used here. That step is calculated in our DFT code, and is taken to be the same in VASP."}, "notes": ["Charges from +1 to −1 were calculated, in a supercell of 96 atoms whose images lie 12.3 Å apart. There, at one mean-value k-point, away from Γ, VASP relaxed 13 defect structures with PBEsol, and then, with r²SCAN, the best at each charge that the defect held. A relaxation stops, often at its first step in the second functional, once it is predicted to gain under 4 meV more in the first or 8 meV in the second, and that gain is counted. One that runs out of steps may have up to 50 meV left. The size correction (after Kumagai and Oba) uses a static permittivity of 17.3 to 19.3 by axis.", "Only its likeliest places were calculated, so a lower one may have been missed. Only the nearest neighbours are listed, so longer bonds may be left out.", "The remaining notes are on the crystal's structure and ground state.", "The gap in r²SCAN is typically 20 to 30% too narrow, by our tests."], "caution": "Some of these results are doubtful; see the notes after them.", "values": {"host_band_gap_eV": 2.08, "stable_charges": [1, -1], "transition_levels": [{"charges": "+1/-1", "above_valence_band_eV": 1.62, "below_conduction_band_eV": 0.47}]}, "structure": {"cell": {"a": 6.074, "b": 6.159, "c": 12.189}, "sites": [["Ir", "8c", 0.0102, 0.1755, 0.1202], ["Sb", "8c", 0.118, 0.061, 0.3203], ["S", "8c", 0.1226, 0.6905, 0.5675]], "relaxed_in": "r²SCAN", "starting_structure": "a guess, made by putting other elements into another crystal's structure, and relaxing or resizing it with learned potentials"}, "ground_state": {"method": "r²SCAN", "program": "our DFT code", "energy_above_hull_meV_per_atom": 0, "magnetic_order": "none"}, "notes_on_the_results": {"notes": ["VASP then ran HSE06 on three of the defect's structures and on the perfect cell, with the atoms held. Those are the states that were stable in r²SCAN or might become so, and the hybrid hasn't tested any other charge. The valence-band top is the perfect cell's highest level, moved by HSE06's own step from its k-point to the true top, and the gap of 2.1 eV is HSE06's by our DFT code. These values leave out spin–orbit coupling, which hardly changes the ground state's gap. The step from the perfect cell's highest filled level to the valence-band top is 0.06 eV, by two HSE06 runs in our DFT code on r²SCAN's structures: the perfect supercell at its one k-point, and the crystal's own cell on a k-mesh. Having only one k-point shifts that level, usually downwards through the exact exchange, and counting the step from it cancels that error.", "As the Fermi level rises through the gap, the defect's charge goes from +1 to −1. (+1/−1) lies 1.62 eV above the valence-band top and 0.47 eV below the conduction-band bottom. It takes more than one electron at once (negative U), and there the charge 0 lies 0.16 eV higher.", "Counting from the valence-band top, the study from r²SCAN's energies, in the same gap, has (+1/−1) at 1.68 eV.", "At a charge of +1, it has 1 Ir at 1.58 Å. At a charge of −1, it has 1 Ir at 1.62 Å and 1 S at 1.67 Å.", "Another form of this crystal is 4 meV per atom lower, so this one may be unstable to a distortion that this supercell can't hold."]}, "run_times": {"this_property": ["Our DFT code, r²SCAN single point (24 atoms, 24 k-points): 16 s on 4 vCPUs (AMD EPYC).", "Our DFT code, HSE06 single point with band energies (24 atoms, 75 k-points, bands at 6 k-points): 7.0 min on 32 vCPUs (AMD EPYC).", "Our DFT code, r²SCAN single point with band energies (24 atoms, 75 k-points, bands at 4 k-points): 9 s on 16 vCPUs (AMD EPYC).", "Our DFT code, r²SCAN DFPT Γ-point phonons, permittivity and Born charges with their ground state (24 atoms, 48 k-points, further k-points of its own for the field's response): 2.7 min on 16 vCPUs (AMD EPYC).", "pydefect, finite-size charge corrections, 15 runs: 1 to 3 s each on 4 vCPUs, summing to 34 s.", "Our DFT code, HSE06 single point of the perfect supercell for the step to the valence-band top (96 atoms, 1 k-point): 66 s on 16 vCPUs (Intel Xeon).", "Our DFT code, HSE06 single point with band edges for the step to the valence-band top (24 atoms, 32 k-points): 59 s on 16 vCPUs (Intel Xeon).", "Its runs, timed or not, include those on the perfect crystal, and the semilocal search for the defect's structures."]}}